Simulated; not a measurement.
{"formula": "Ta2Pt9Cu", "space_group": "P4/mmm", "property": "electric field gradients and quadrupole couplings", "method": {"name": "r²SCAN", "program": "dft", "known_error": "These runs use's own PAW data, which differ from the ground state's."}, "notes": ["The gradients are for atoms at rest. Vzz is the tensor's principal value of largest size. A coupling is the size of eQVzz/h, for the isotope's tabulated quadrupole moment Q (Stone, IAEA, INDC(NDS)-0833, 2021). A site's number counts its element's sites in the structure's order.", "Spin–orbit coupling is left out, which can move the gradients at and beside Ta and Pt. In our tests it moved some heavy elements' by next to nothing, and Bi's in Bi₂Se₃ by over half."], "caution": "Some of these results are doubtful; see the notes after them.", "values": {"sites": {"Ta": {"Vzz_1e21_V_per_m2": -1.19, "asymmetry": 0.0, "isotope": "181Ta", "quadrupole_coupling_size_MHz": 90.8, "highest_NQR_line_MHz": 19.5}, "Pt1": {"Vzz_1e21_V_per_m2": -3.16, "asymmetry": 0.0, "Vzz_axis": "along c"}, "Pt2": {"Vzz_1e21_V_per_m2": -6.48, "asymmetry": 0.33, "Vzz_axis": "at right angles to c"}, "Pt3": {"Vzz_1e21_V_per_m2": -6.75, "asymmetry": 0.0, "Vzz_axis": "along c"}, "Pt4": {"Vzz_1e21_V_per_m2": -7.05, "asymmetry": 0.36, "Vzz_axis": "at right angles to c"}, "Cu": {"Vzz_1e21_V_per_m2": 2.06, "asymmetry": 0.0, "isotope": "63Cu", "quadrupole_coupling_size_MHz": 10.9, "highest_NQR_line_MHz": 5.47}}}, "structure": {"cell": {"a": 3.957, "c": 11.689}, "sites": [["Ta", "2g", 0, 0, 0.3222], ["Pt", "1c", 0.5, 0.5, 0], ["Pt", "2e", 0, 0.5, 0.5], ["Pt", "2h", 0.5, 0.5, 0.334], ["Pt", "4i", 0, 0.5, 0.1668], ["Cu", "1a", 0, 0, 0]], "relaxed_in": "r²SCAN", "starting_structure": "a calculated one from the Alexandria database"}, "ground_state": {"method": "r²SCAN", "program": "dft", "energy_above_hull_meV_per_atom": 7, "magnetic_order": "none"}, "notes_on_the_results": {"notes": ["By Löwdin's projections in the DFT code, Pt2's d orbitals hold 8.95 electrons, and dxy + dx²−y² − (dxz + dyz)/2 − dz² is −0.02, with z along the axis of Vzz; Pt3's d orbitals hold 8.93 electrons, and dxy + dx²−y² − (dxz + dyz)/2 − dz² is −0.04, with z along the axis of Vzz; Pt4's d orbitals hold 8.94 electrons, and dxy + dx²−y² − (dxz + dyz)/2 − dz² is −0.01, with z along the axis of Vzz. These counts move charge from anions to cations, so they compare only between sites with like neighbours, and to about 0.03 electron. A positive imbalance makes Vzz more positive, but uneven p orbitals, which aren't counted, often outweigh it.", "The gradient at Pt1, Pt2, Pt3 and Pt4 is what is left of large parts that cancel.", "At Ta and Cu, a coarser mesh of k-points may change the gradient by up to a quarter, or by 0.04 × 10²¹ V/m² where it is small.", "We haven't compared a gradient at Pt1, Pt2, Pt3 and Pt4 with measurement, so the known error doesn't cover it."]}, "run_times": {"this_property": ["r²SCAN single point with electric field gradients (12 atoms, 1,014 k-points): 69 s on 4 vCPUs (Intel Xeon).", "r²SCAN single point with electric field gradients on a coarser k-mesh as a check (12 atoms, 486 k-points): 92 s on 4 vCPUs (Intel Xeon).", "r²SCAN single point (12 atoms, 486 k-points): 42 s on 4 vCPUs (AMD EPYC).", "Together these used 14 vCPU-minutes."]}}